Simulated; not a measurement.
{"material": "amorphous SiO₂/largely crystalline HfO₂ with an oxide layer of 50% Gd and 50% Y", "family": "dipole layers between amorphous silica and largely crystalline hafnia", "design": {"dopant": "Y", "codopant": "Gd", "share": 50}, "added_cations_1e14_per_cm2": {"Gd": 3.63, "Y": 3.63}, "method": "Learned potentials made this structure. NEP89 quenched the two films, and PET-MAD relaxed them, and then, with every mass set to 25 u, melted the middle of the stack at 5000 K, held it at 3200 K for 4.5 ps, cooled it to 1400 K in 9 ps and then to 100 K, and relaxed it. r²SCAN in VASP at 420 eV (PAW, Γ point, dipole correction) then relaxed it for up to 12 steps, towards 0.12 eV/Å. Atoms tagged 0 stayed where the potentials put them, and those tagged 2 moved as one body. A threshold shift is the vacuum step of a blank, which is the same stack with a layer of HfO₂, less this stack's. The learned potential is poor for open 4f shells, so it melted Y in place of Gd, and only the DFT relaxation tells the two apart. There Gd is trivalent, with its 4f electrons held in the core, so their levels are left out of the gap. Our DFT code has no PAW file of Eu, Gd or Yb with 4f in the core, so VASP calculated these cells. The undoped ones are our DFT code's.", "check_against_measurements": "This method missed its check: for six elements, differences between mean shifts were 0.32 V off, where 0.25 was allowed and predicting no change gives 0.44. That supports a large change's direction, and not its size. The other quantities are unchecked. Measured with Gd alone, in other stacks: about −0.35 V from a cap of unknown dose, though +0.11 V without the gate's silicon overlayer (Caraveo-Frescas et al., Applied Physics Letters, 2012). Measured with Y alone, in other stacks: −0.14 V for 0.1 nm of its oxide, and −0.22 V for 0.7 nm (Zheng et al., IEEE Transactions on Electron Devices, 2022).", "limits": "There is no silicon channel, gate metal or fixed charge, and the layer was put at the interface by hand. The potentials have no explicit long-range electrostatics. PET-MAD's energies favour large dipoles more than r²SCAN's do, so it probably exaggerates differences between layers. The slab's free faces can set its gap. The melt's height is fixed by an assumed volume for each oxide, which the added thickness mostly repeats.", "note": "This is one small glass. Its step scatters from glass to glass by 0.6 to 1.2 V, depending on the layer, so only the mean of many is a prediction. A state's shares are of its weight inside VASP's PAW spheres, and another division would give other shares.", "zero_of_the_shifts": "The blank only adds HfO₂ to HfO₂, which should shift nothing, yet its vacuum step lies 0.26 ± 0.05 V from that of the stack with no layer, for an unknown cause. So the zero of these shifts is unsure by about that much, and those from the blank were mostly more negative than the measured ones.", "threshold_shift_of_all_cells_V": {"mean": -0.5, "standard_error": 0.072, "cells": 128, "mean_from_the_stack_with_no_layer": -0.236}, "r2SCAN": {"vacuum_step_hafnia_less_silica_eV": -1.261, "slab_gap_eV": 4.282, "highest_filled_state_shares": {"O": 0.93, "Si": 0.0, "Hf": 0.04, "Y": 0.02, "Gd": 0.01}, "lowest_empty_state_shares": {"O": 0.25, "Si": 0.03, "Hf": 0.25, "Y": 0.1, "Gd": 0.37}, "threshold_shift_V": -0.24, "largest_force_left_eV_per_angstrom": 0.205, "dopants": {"Gd": {"effective_coordination_number": 4.66, "oxygen_bond_angstrom": 2.263, "share_of_its_oxygens_on_Si": 0.71, "share_of_its_oxygens_on_Hf": 0.41}, "Y": {"effective_coordination_number": 5.16, "oxygen_bond_angstrom": 2.25, "share_of_its_oxygens_on_Si": 0.43, "share_of_its_oxygens_on_Hf": 0.71}}, "Si_O_Si_bridges": 37, "oxygens_on_one_Si": 22, "O_O_bonds": 0}, "structure_from_the_learned_potentials": {"cell_angstrom": [10.5, 10.5, 29.0], "elements": "O Si O O O O Si O O O Si O O O Si O O Si O Si O Si O O O Si O Si Si O Si Si O O O O Si O O O O O Si O O O O O Si Si Si Si O O O O O O O O Si O O Si Si Si O O Si O Si O O Hf O Hf Hf Hf Hf O Hf O Hf Hf O O Hf O Hf O Hf O Hf O O Hf O O O Hf O Hf O O O O O O O O O O Hf O O O O O O O O O O O Hf Hf Hf O Hf O O Hf O O O O Hf O Hf O Hf O O O O O Y O O O Y Gd O O O Y Gd Y O O Gd Gd O O", "tags": "01010000100110100100010101110100001000111101111011010101101111101001001111221122122112121211222211111221222112212122211112221221111212111222212111111111111111111111", "positions_angstrom": [[2.121, 7.28, 5.07], [6.375, 9.533, 9.526], [10.264, 1.556, 7.805], [6.42, 0.706, 9.486], [2.691, 8.242, 7.56], [8.355, 8.876, 6.625], [4.831, 10.38, 5.954], [0.05, 10.174, 5.845], [7.308, 2.849, 16.529], [6.27, 8.581, 8.193], [0.687, 0.964, 6.582], [2.714, 8.834, 11.63], [1.288, 2.152, 9.736], [10.127, 7.461, 5.442], [1.662, 7.624, 11.342], [0.096, 8.623, 7.857], [5.405, 4.219, 6.22], [5.234, 4.849, 9.894], [1.073, 3.748, 7.41], [0.381, 2.865, 8.565], [3.674, 9.359, 5.376], [10.09, 3.886, 11.037], [3.021, 3.514, 5.547], [6.376, 4.499, 18.301], [0.8, 4.905, 5.086], [5.377, 1.782, 10.153], [5.206, 7.896, 12.504], [0.002, 0.87, 17.791], [0.868, 6.426, 5.654], [5.526, 1.911, 11.756], [1.425, 3.586, 5.835], [3.498, 0.993, 8.177], [4.831, 1.484, 5.48], [4.603, 10.494, 7.547], [7.689, 9.084, 10.291], [6.742, 6.724, 6.463], [9.913, 8.779, 6.395], [4.023, 2.496, 7.779], [3.866, 1.168, 9.77], [1.999, 1.578, 12.226], [8.699, 7.227, 17.222], [8.974, 4.734, 11.78], [6.857, 8.356, 6.707], [3.723, 4.703, 10.54], [1.108, 4.405, 11.427], [9.909, 3.862, 9.409], [6.124, 5.922, 10.767], [1.055, 6.288, 7.273], [2.641, 4.829, 11.752], [6.298, 6.695, 12.184], [1.317, 7.613, 8.163], [6.012, 3.455, 15.815], [0.813, 2.128, 5.432], [0.189, 7.688, 12.011], [2.126, 0.716, 7.324], [8.853, 3.126, 14.185], [0.205, 10.432, 11.02], [6.137, 9.443, 5.711], [9.327, 1.717, 17.022], [1.503, 7.341, 9.744], [4.308, 9.081, 11.782], [9.947, 2.332, 11.568], [3.265, 4.134, 13.106], [5.452, 5.758, 6.834], [9.851, 6.929, 16.123], [3.242, 7.932, 6.042], [4.287, 6.706, 6.227], [4.98, 9.218, 10.334], [4.372, 2.923, 6.236], [5.309, 5.519, 8.44], [0.823, 1.389, 11.16], [5.855, 5.607, 13.26], [1.193, 0.648, 16.765], [4.481, 5.109, 14.525], [2.646, 3.285, 21.908], [4.397, 4.699, 22.394], [2.436, 2.372, 16.557], [9.572, 3.313, 19.769], [4.396, 9.946, 22.408], [6.151, 5.811, 22.114], [6.246, 3.191, 19.742], [9.645, 3.281, 21.912], [0.896, 4.696, 22.394], [2.53, 8.514, 19.708], [9.398, 5.517, 15.398], [2.646, 0.559, 22.112], [9.627, 8.791, 19.813], [4.395, 8.572, 23.88], [9.43, 3.509, 15.928], [7.893, 3.324, 23.867], [6.265, 8.623, 19.761], [5.784, 2.974, 14.256], [9.647, 2.03, 23.496], [2.646, 8.533, 21.924], [4.393, 3.327, 23.865], [0.898, 9.945, 22.408], [2.981, 9.181, 17.859], [5.921, 6.986, 18.613], [8.05, 2.067, 19.429], [7.753, 5.993, 18.551], [4.403, 9.107, 15.671], [7.898, 4.697, 22.398], [0.896, 6.131, 23.925], [8.102, 7.372, 19.903], [4.397, 0.888, 23.924], [6.144, 3.287, 21.91], [6.144, 8.534, 21.924], [0.869, 4.394, 20.242], [7.928, 4.56, 20.275], [0.897, 0.887, 23.926], [0.899, 3.325, 23.865], [9.564, 10.106, 18.237], [2.647, 7.278, 23.504], [2.905, 6.632, 18.961], [7.902, 6.131, 23.928], [9.646, 0.554, 22.117], [6.149, 0.559, 22.114], [0.869, 3.309, 15.776], [2.473, 6.407, 12.108], [6.227, 9.789, 18.156], [0.96, 9.747, 20.289], [9.648, 5.809, 22.11], [9.645, 8.53, 21.923], [4.397, 6.132, 23.924], [4.504, 0.067, 17.124], [7.895, 9.944, 22.41], [6.147, 2.035, 23.495], [10.148, 7.876, 14.853], [1.131, 5.666, 18.588], [7.87, 9.816, 20.345], [3.249, 1.449, 18.17], [2.648, 2.035, 23.494], [4.36, 9.341, 20.257], [2.645, 5.811, 22.109], [0.821, 6.743, 16.856], [0.54, 7.341, 19.56], [7.415, 0.998, 17.664], [7.897, 0.886, 23.93], [9.648, 7.277, 23.504], [0.897, 8.572, 23.88], [6.148, 7.28, 23.505], [3.573, 1.181, 15.444], [7.892, 8.571, 23.881], [2.406, 4.127, 17.99], [3.539, 6.347, 15.723], [7.74, 0.123, 13.13], [2.458, 8.227, 15.975], [6.106, 5.098, 15.799], [9.603, 4.656, 18.184], [5.722, 1.768, 18.431], [2.588, 2.775, 19.747], [9.505, 6.237, 13.252], [6.32, 0.458, 15.983], [0.438, 1.9, 19.042], [4.534, 10.215, 12.914], [4.433, 5.426, 17.833], [7.587, 2.268, 12.793], [9.048, 9.356, 11.814], [4.34, 3.573, 16.227], [4.414, 4.074, 20.112], [3.83, 1.799, 13.255], [6.131, 9.574, 14.32], [5.796, 3.326, 9.725], [7.731, 7.36, 12.628]]}, "structure_after_r2SCAN": {"cell_angstrom": [10.5, 10.5, 29.0], "elements": "O Si O O O O Si O O O Si O O O Si O O Si O Si O Si O O O Si O Si Si O Si Si O O O O Si O O O O O Si O O O O O Si Si Si Si O O O O O O O O Si O O Si Si Si O O Si O Si O O Hf O Hf Hf Hf Hf O Hf O Hf Hf O O Hf O Hf O Hf O Hf O O Hf O O O Hf O Hf O O O O O O O O O O Hf O O O O O O O O O O O Hf Hf Hf O Hf O O Hf O O O O Hf O Hf O Hf O O O O O Y O O O Y Gd O O O Y Gd Y O O Gd Gd O O", "tags": "01010000100110100100010101110100001000111101111011010101101111101001001111221122122112121211222211111221222112212122211112221221111212111222212111111111111111111111", "positions_angstrom": [[2.121, 7.28, 5.07], [6.327, 9.444, 9.552], [10.264, 1.556, 7.805], [6.439, 0.598, 9.51], [2.691, 8.242, 7.56], [8.355, 8.876, 6.625], [4.831, 10.38, 5.954], [0.05, 10.174, 5.845], [7.494, 2.173, 16.495], [6.27, 8.581, 8.193], [0.687, 0.964, 6.582], [2.689, 8.664, 11.63], [1.314, 2.089, 9.689], [10.127, 7.461, 5.442], [1.645, 7.452, 11.35], [0.096, 8.623, 7.857], [5.405, 4.219, 6.22], [5.284, 4.737, 9.853], [1.073, 3.748, 7.41], [0.381, 2.865, 8.565], [3.674, 9.359, 5.376], [10.174, 3.746, 11.099], [3.021, 3.514, 5.547], [6.632, 3.781, 18.332], [0.8, 4.905, 5.086], [5.402, 1.703, 10.136], [5.176, 7.639, 12.326], [0.222, 0.104, 17.656], [0.868, 6.426, 5.654], [5.553, 1.814, 11.73], [1.425, 3.586, 5.835], [3.498, 0.993, 8.177], [4.831, 1.484, 5.48], [4.603, 10.494, 7.547], [7.558, 8.88, 10.379], [6.742, 6.724, 6.463], [9.913, 8.779, 6.395], [4.023, 2.496, 7.779], [3.878, 1.132, 9.764], [1.996, 1.321, 12.15], [9.217, 6.588, 17.568], [9.08, 4.555, 11.924], [6.857, 8.356, 6.707], [3.787, 4.599, 10.529], [1.205, 4.184, 11.49], [9.95, 3.84, 9.472], [6.245, 5.674, 10.808], [1.055, 6.288, 7.273], [2.733, 4.664, 11.775], [6.346, 6.497, 12.197], [1.317, 7.613, 8.163], [6.227, 2.903, 15.836], [0.813, 2.128, 5.432], [0.189, 7.506, 12.076], [2.126, 0.716, 7.324], [9.03, 2.644, 14.218], [0.2, 10.278, 10.818], [6.137, 9.443, 5.711], [9.525, 0.934, 16.877], [1.454, 7.264, 9.741], [4.288, 8.874, 11.689], [9.982, 2.157, 11.501], [3.401, 3.957, 13.098], [5.452, 5.758, 6.834], [10.22, 6.237, 16.33], [3.242, 7.932, 6.042], [4.287, 6.706, 6.227], [4.872, 9.115, 10.227], [4.372, 2.923, 6.236], [5.309, 5.519, 8.44], [0.844, 1.22, 11.053], [5.964, 5.483, 13.37], [1.446, -0.106, 16.652], [4.738, 4.634, 14.575], [2.918, 2.418, 21.87], [4.668, 3.832, 22.356], [2.653, 1.69, 16.545], [9.836, 2.496, 19.732], [4.668, 9.079, 22.37], [6.422, 4.944, 22.076], [6.505, 2.427, 19.72], [9.917, 2.414, 21.874], [1.168, 3.83, 22.356], [2.784, 7.717, 19.724], [9.568, 4.971, 15.508], [2.918, -0.308, 22.074], [9.877, 7.945, 19.713], [4.667, 7.706, 23.841], [9.644, 2.87, 15.967], [8.164, 2.457, 23.829], [6.528, 7.882, 19.728], [5.953, 2.614, 14.224], [9.919, 1.164, 23.458], [2.917, 7.666, 21.886], [4.664, 2.46, 23.827], [1.169, 9.078, 22.37], [3.25, 8.399, 17.885], [6.243, 6.278, 18.567], [8.3, 1.309, 19.331], [8.036, 5.224, 18.644], [4.453, 8.59, 15.53], [8.17, 3.83, 22.359], [1.168, 5.264, 23.887], [8.315, 6.556, 20.017], [4.668, 0.021, 23.886], [6.415, 2.42, 21.872], [6.416, 7.667, 21.886], [1.127, 3.538, 20.232], [8.211, 3.748, 20.261], [1.169, 0.02, 23.888], [1.171, 2.458, 23.827], [9.865, 9.323, 18.181], [2.918, 6.411, 23.465], [3.192, 5.828, 19.08], [8.174, 5.264, 23.89], [9.918, -0.313, 22.078], [6.42, -0.308, 22.076], [1.063, 2.616, 15.784], [2.474, 6.239, 12.089], [6.427, 9.082, 18.124], [1.197, 8.922, 20.26], [9.919, 4.942, 22.072], [9.916, 7.664, 21.885], [4.668, 5.265, 23.885], [4.716, -0.657, 17.092], [8.167, 9.078, 22.372], [6.418, 1.168, 23.457], [10.607, 7.304, 15.162], [1.445, 4.869, 18.667], [8.158, 9.007, 20.288], [3.477, 0.678, 18.087], [2.919, 1.168, 23.455], [4.63, 8.546, 20.255], [2.917, 4.944, 22.071], [1.199, 5.888, 16.937], [0.832, 6.528, 19.614], [7.609, 0.298, 17.601], [8.168, 0.019, 23.891], [9.92, 6.41, 23.465], [1.168, 7.705, 23.841], [6.42, 6.413, 23.467], [3.778, 0.687, 15.322], [8.163, 7.704, 23.843], [2.674, 3.363, 18.008], [3.794, 5.777, 15.81], [7.846, -0.144, 13.042], [2.561, 7.606, 15.984], [6.362, 4.551, 15.87], [9.845, 3.862, 18.173], [5.939, 1.053, 18.422], [2.86, 1.968, 19.717], [9.524, 6.05, 13.426], [6.473, -0.197, 15.964], [0.675, 1.159, 18.89], [4.631, 9.987, 12.796], [4.708, 4.756, 17.853], [7.706, 2.012, 12.736], [9.11, 9.165, 11.697], [4.585, 2.988, 16.277], [4.679, 3.262, 20.133], [3.844, 1.521, 13.197], [6.214, 9.178, 14.131], [5.835, 3.22, 9.647], [7.725, 7.239, 12.75]]}, "run_times": ["melt and quench of 2 cells with the learned potential PET-MAD, 64 runs (164 atoms): 1,919 to 4,267 s each on 4 vCPUs (AMD EPYC, Intel Xeon).", "r²SCAN relaxation in VASP, 128 runs (164 atoms): 941 to 3,904 s each on 16 vCPUs (AMD EPYC, Intel Xeon).", "HSE06 single point in VASP, 4 runs (164 atoms): 1,253 to 2,311 s each on 16 vCPUs (AMD EPYC, Intel Xeon)."]}